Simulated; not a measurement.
{"formula": "MgZn4Al2", "space_group": "I4/mmm", "property": "orbital make-up of the electronic states", "method": {"name": "r²SCAN, with Löwdin's projections of the states", "program": "our DFT code", "known_error": "In our tests on 61 crystals, our DFT code and VASP agreed within 0.05 eV on a centre and 1 point on a share nine times in ten, but another choice of orbitals often changes a share by 10 to 60% of itself, and typically moves a centre by 0.1 eV, or by 0.3 for an early metal's d and 0.7 for a metal's p."}, "notes": ["Our DFT code projects the states on free atoms' orbitals, made orthogonal by Löwdin's method, and our own script averages over energy, so counts and shares are approximate.", "A shell's centre is the mean energy of the middle 80% of its filled states, over all its element's atoms, and its marks are the means around their 10% and 90% points. Its count includes its share of the bonds, so a formally empty shell has one too.", "In our tests against measurement (in arXiv:1505.05245 and arXiv:2007.11150), r²SCAN put the d states of Zn and Cd 1.6 to 3.2 eV too high.", "Energies are from the Fermi level, and states are counted down to −17 eV. A shell may have gaps between its marks, so its centre is a mean and needn't be a level. Weight in a distant band can pull a mark far out, and the centre too.", "Densities of states are of both spins, and are converged to about 5%, except beside narrow peaks and in dips. Those at the Fermi level are averaged over about 0.1 eV, so beside a steep edge they take in its tail."], "caution": "Some of these results are doubtful; see the notes after them.", "values": {"filled_shells": {"Zn 3d": {"electrons_per_atom": 10.0, "centre_eV": -8.0, "lower_mark_eV": -8.4, "upper_mark_eV": -7.5}, "Al 3p": {"electrons_per_atom": 3.1, "centre_eV": -4.55, "lower_mark_eV": -8.6, "upper_mark_eV": -1.2}}, "states_at_the_fermi_level_per_eV_per_atom": 0.27, "mean_states_per_eV_per_atom_in_ranges_from_the_fermi_level": {"−1.5 to 0 eV": 0.29, "−0.3 to 0 eV": 0.3, "0 to 0.3 eV": 0.26, "0 to 1.5 eV": 0.33}, "shares_at_the_fermi_level_percent": {"Al 3p": 24, "Zn 3d": 2, "the rest": 74}, "states_at_the_fermi_level_per_eV_per_atom_of_its_element": {"Zn 3d": 0.01, "Al 3p": 0.22}}, "structure": {"cell": {"a": 6.6, "c": 5.144}, "sites": [["Mg", "2a", 0, 0, 0], ["Zn", "8h", 0.3052, 0.3052, 0], ["Al", "4d", 0, 0.5, 0.25]], "relaxed_in": "r²SCAN", "starting_structure": "a calculated one from the Alexandria database"}, "ground_state": {"method": "r²SCAN", "program": "our DFT code", "energy_above_hull_meV_per_atom": 83, "magnetic_order": "none"}, "notes_on_the_results": {"notes": ["Within 1.5 eV of the Fermi level the density of states, per eV and atom and averaged over about 0.1 eV, is highest (0.38) at +0.80 eV. Within 1.5 eV of the Fermi level it is lowest (0.21) at −0.90 eV.", "The rest of the states lies in shells that aren't named, such as most elements' outer s, or in no orbital, as between the atoms. At the Fermi level it is so large that the named shells are a poor description. Most metals' empty p shells aren't projected on, so their neighbours' counts and shares take in part of that weight.", "The remaining notes are on the crystal's structure and ground state.", "The crystal's relaxation began in space group C2/m with 7 atoms in the primitive cell, and ended within 0.03 Å of the higher symmetry of space group I4/mmm."]}, "run_times": {"this_property": ["Our DFT code, r²SCAN single point with density of states (7 atoms, 9×9×9 k-mesh, 16×16×16 k-mesh for the density of states): 9 s on 16 vCPUs (AMD EPYC)."]}}